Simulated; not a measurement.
{"formula": "Ca3Pd3Pt", "space_group": "Cmcm", "property": "electric field gradients and quadrupole couplings", "method": {"name": "r²SCAN", "program": "our DFT code", "known_error": "These runs use's own PAW data, which differ from the ground state's."}, "notes": ["The gradients are for atoms at rest. Vzz is the tensor's principal value of largest size. A coupling is the size of eQVzz/h, for the isotope's tabulated quadrupole moment Q (Stone, IAEA, INDC(NDS)-0833, 2021). A site's number counts its element's sites in the structure's order.", "Spin–orbit coupling is left out, which can move the gradients at and beside Pt. In our tests it moved some heavy elements' by next to nothing, and Bi's in Bi₂Se₃ by over half.", "We haven't compared a gradient at Pt with measurement, so the known error doesn't cover it."], "caution": "Some of these results are doubtful; see the notes after them.", "values": {"sites": {"Ca1": {"Vzz_1e21_V_per_m2": -0.78, "asymmetry": 0.02, "isotope": "43Ca", "quadrupole_coupling_size_MHz": 0.766, "highest_NQR_line_MHz": 0.164}, "Ca2": {"Vzz_1e21_V_per_m2": -2.47, "asymmetry": 0.85, "isotope": "43Ca", "quadrupole_coupling_size_MHz": 2.44, "highest_NQR_line_MHz": 0.482}, "Pd1": {"Vzz_1e21_V_per_m2": -7.98, "asymmetry": 0.09, "isotope": "105Pd", "quadrupole_coupling_size_MHz": 127, "highest_NQR_line_MHz": 38.1}, "Pd2": {"Vzz_1e21_V_per_m2": 10.4, "asymmetry": 0.25, "isotope": "105Pd", "quadrupole_coupling_size_MHz": 166, "highest_NQR_line_MHz": 49.1}, "Pt": {"Vzz_1e21_V_per_m2": 18.1, "asymmetry": 0.83, "Vzz_axis": "at 87° to its shortest bond (to Pd)"}}}, "structure": {"cell": {"a": 4.436, "b": 10.133, "c": 13.568}, "sites": [["Ca", "4c", 0, 0.0048, 0.25], ["Ca", "8f", 0, 0.2882, 0.098], ["Pd", "4c", 0, 0.7207, 0.25], ["Pd", "8f", 0, 0.4238, 0.5897], ["Pt", "4a", 0, 0, 0]], "relaxed_in": "r²SCAN", "starting_structure": "a calculated one from the Alexandria database"}, "ground_state": {"method": "r²SCAN", "program": "our DFT code", "energy_above_hull_meV_per_atom": 72, "magnetic_order": "none"}, "notes_on_the_results": {"notes": ["By Löwdin's projections in our DFT code, Pt's d orbitals hold 9.17 electrons, and dxy + dx²−y² − (dxz + dyz)/2 − dz² is −0.13, with z along the axis of Vzz. These counts move charge from anions to cations, so they compare only between sites with like neighbours, and to about 0.03 electron. A positive imbalance makes Vzz more positive, but uneven p orbitals, which aren't counted, often outweigh it.", "The gradient at Pd1, Pd2 and Pt is what is left of large parts that cancel. In our repeats of gradients over 0.3 × 10²¹ V/m² that passed our other checks, our DFT code's and VASP's sizes differed by over a quarter at 3 of 36 sites of Pd.", "At Ca1, Ca2, Pd1 and Pd2, a coarser mesh of k-points may change the gradient by up to a quarter, or by 0.04 × 10²¹ V/m² where it is small.", "Where the asymmetry is near 1, Vzz's sign and axis say little."]}, "run_times": {"this_property": ["Our DFT code, r²SCAN single point with electric field gradients (14 atoms, 768 k-points): 3.2 min on 4 vCPUs (Intel Xeon).", "Our DFT code, r²SCAN single point with electric field gradients on a coarser k-mesh as a check (14 atoms, 288 k-points): 42 s on 4 vCPUs (Intel Xeon).", "Our DFT code, r²SCAN single point (14 atoms, 288 k-points): 10 s on 16 vCPUs (AMD EPYC).", "Together these used 18 vCPU-minutes."]}}